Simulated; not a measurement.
{"formula": "K2CdCl4", "space_group": "Pbam", "property": "refractive index and optical absorption", "method": {"name": "r²SCAN+rVV10 by independent particles, moved to HSE06's gap, without excitons, local fields, phonons or spin–orbit coupling", "program": "dft", "known_error": "In our tests on 54 crystals with direct gaps over 1.2 eV, it missed the refractive index measured below the gap by 3% on average, while Abbe numbers were about a quarter too high, and absorption near the edge was often only half the measured."}, "notes": ["The onsets rest on HSE06's gap, which is too narrow in such halides, and leave out excitons, which lower a real edge and so take back part of that error. In our tests on five, that gap lay from 1.5 eV under the measured edge of absorption to 0.3 above it.", "The remaining notes are on the crystal's structure and ground state.", "The gap of a halide in r²SCAN+rVV10 is typically 25 to 35% too narrow, by our tests."], "caution": "The crystal's structure or ground state is in some doubt; see the notes after the results.", "structure": {"cell": {"a": 7.66, "b": 12.154, "c": 4.148}, "sites": [["K", "4g", 0.0826, 0.3217, 0], ["Cd", "2b", 0, 0, 0.5], ["Cl", "4g", 0.2182, 0.054, 0], ["Cl", "4h", 0.1265, 0.807, 0.5]], "relaxed_in": "r²SCAN+rVV10", "starting_structure": "a guess, made by putting other elements into another crystal's structure, and relaxing or resizing it with learned potentials"}, "values": {"refractive_index_at_long_wavelengths": 1.67, "electronic_permittivity": 2.79, "refractive_index_at_589_nm": 1.69, "refractive_index_at_589_nm_by_polarisation": {"along a": 1.69, "along b": 1.7, "along c": 1.7}, "birefringence_at_long_wavelengths": 0.012, "birefringence_at_589_nm": 0.013, "abbe_number": 42, "onset_of_direct_absorption_at_1_per_μm_eV": 5.42, "onset_above_band_gap_eV": 0.36, "onset_of_direct_absorption_at_10_per_μm_eV": 5.98, "direct_absorption_at_589_nm_per_μm": 0, "efficiency_of_an_ideal_solar_cell_0.5_μm_thick_by_direct_absorption_percent": 0.0}, "ground_state": {"method": "r²SCAN+rVV10", "program": "dft", "energy_above_hull_meV_per_atom": 13, "magnetic_order": "none"}, "notes_on_the_results": {"notes": ["Every transition is moved up by 0.83 eV, which makes the least direct gap 5.20 eV, as in HSE06. The band gap in HSE06 is 5.06 eV, and without phonons nothing is absorbed between the two.", "The transition across r²SCAN+rVV10's least direct gap, at Γ, is forbidden or nearly so: its Kane energy 2|p|²/m is under 0.01 eV. The first transition at that point whose mean Kane energy is 1 eV or more lies 0.21 eV higher.", "Some polarisation reaches 1 per μm at 5.39 eV, and at 5.56 eV all of them do, a spread of 0.17 eV. By axis, it is first reached at 5.56 eV along a, 5.39 eV along b and 5.47 eV along c.", "Up to 12 eV, the mean ε₂, smoothed by 0.1 eV, has peaks of 2.9 at 8.1 eV, 3.8 at 9.5 eV, 3.6 at 10.5 eV and 3.6 at 11.5 eV.", "The remaining notes are on the crystal's structure and ground state.", "Learned potentials relaxed some other structures of this formula and put them higher, and DFT didn't calculate them, so one may still be lower."]}, "run_times": {"this_property": ["HSE06 single point with band energies (14 atoms, 20 k-points, bands at 6 k-points): 13 s on 16 vCPUs (AMD EPYC).", "r²SCAN+rVV10 single point with independent-particle optics (14 atoms, 48 k-points, 24-point k-mesh for the optics, 135 bands, k·p interpolation between the k-points): 1.8 min on 4 vCPUs (Intel Xeon).", "r²SCAN+rVV10 single point with independent-particle optics (14 atoms, 48 k-points, 1 k-point for the optics, 34 empty bands): 19 s on 4 vCPUs (AMD EPYC).", "Together these used 12 vCPU-minutes."]}}